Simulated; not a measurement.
{"material": "amorphous Ge₂₁Te₅₁Se₂₈", "nominal_atomic_percent": {"Ge": 21.0, "Se": 28.0, "Te": 51.0}, "how_its_cells_were_made": "A learned potential (a NEP) cooled 6 melts of about 100 atoms (starting temperature 1200 K) at 0.7 K/ps, under 0.3 GPa, and another, PET-MAD, annealed them. VASP, in r²SCAN+rVV10 without spin, then relaxed each glass's atoms and volume at 0 K. The melts were cooled under a load, which was chosen to bring six trial glasses near their measured densities. So fast a quench leaves more disorder than a real glass has, and the composition may really crystallise or unmix.", "cell": "Number 3 of 6. One cell's values scatter about the glass's.", "atoms_in_the_cell": {"Ge": 21, "Se": 28, "Te": 51}, "structure": {"method": "A learned potential's quench, last relaxed in r²SCAN+rVV10 by our DFT code.", "cubic_cell_side_angstrom": 15.032, "positions_angstrom": {"Ge": [[12.7, 3.47, 6.32], [10.78, 11.84, 6.12], [4.11, 3.05, 2.36], [14.67, 4.02, 13.04], [2.04, 1.49, 8.91], [1.87, 1.74, 14.73], [3.8, 13.49, 6.21], [10.36, 13.69, 14.88], [10.73, 13.21, 9.52], [7.14, 9.27, 12.43], [7.1, 12.97, 13.35], [1.34, 11.13, 7.03], [7.93, 10.22, 4.51], [13.64, 2.21, 10.03], [4.42, 8.21, 0.09], [5.61, 0.11, 3.49], [1.3, 7.44, 12.73], [0.75, 14.41, 8.75], [8.2, 14.87, 10.32], [5.21, 0.68, 8.71], [10.91, 11.39, 2.54]], "Se": [[0.31, 13.3, 6.7], [12.37, 11.76, 4.36], [13.85, 14.89, 10.11], [0.52, 3.33, 9.11], [5.89, 11.31, 12.13], [5.56, 13.55, 7.98], [5.46, 7.65, 13.0], [9.98, 0.87, 14.15], [3.71, 1.91, 7.27], [9.57, 9.43, 2.97], [10.65, 9.79, 7.31], [6.11, 13.11, 0.42], [5.61, 13.0, 4.45], [12.62, 13.18, 14.63], [12.77, 2.89, 12.17], [9.36, 12.28, 13.24], [14.57, 6.09, 11.86], [3.96, 2.93, 0.01], [11.6, 13.7, 7.36], [8.53, 12.31, 5.45], [10.51, 0.2, 10.8], [1.53, 2.72, 12.54], [6.73, 15.01, 12.19], [3.59, 11.03, 6.4], [9.6, 13.34, 2.08], [6.66, 1.62, 5.01], [8.4, 12.73, 9.37], [7.36, 1.68, 9.05]], "Te": [[6.86, 0.5, 1.22], [1.42, 9.79, 3.17], [11.41, 2.95, 8.64], [0.07, 9.71, 13.06], [2.01, 12.48, 3.31], [6.09, 5.26, 9.4], [12.89, 10.04, 8.59], [2.29, 12.95, 10.26], [12.35, 10.69, 0.47], [3.69, 0.86, 10.87], [11.71, 5.58, 9.42], [3.87, 5.01, 10.94], [14.5, 4.49, 0.57], [3.15, 5.29, 7.26], [2.34, 6.56, 14.98], [15.02, 9.47, 5.55], [1.83, 7.58, 8.2], [13.54, 5.9, 6.7], [8.53, 9.0, 10.24], [9.47, 6.5, 7.76], [7.56, 3.38, 13.11], [3.19, 7.74, 10.69], [9.03, 9.01, 14.27], [14.84, 1.82, 1.41], [3.58, 10.62, 0.5], [6.64, 4.94, 0.19], [2.66, 5.11, 3.07], [2.11, 14.21, 14.26], [10.86, 2.85, 4.6], [14.27, 5.63, 3.99], [11.06, 4.6, 0.31], [14.57, 1.73, 5.85], [8.15, 5.33, 11.33], [10.83, 7.89, 12.63], [5.62, 10.36, 3.23], [12.12, 7.34, 3.61], [12.97, 0.7, 3.89], [12.11, 7.57, 0.87], [8.99, 4.15, 6.45], [8.97, 6.24, 1.12], [0.41, 13.55, 1.29], [2.61, 10.77, 12.97], [10.32, 2.12, 1.33], [7.18, 8.24, 6.29], [6.4, 9.71, 8.46], [3.13, 0.91, 3.44], [5.93, 7.69, 2.18], [6.73, 3.24, 2.96], [4.3, 6.28, 4.94], [0.94, 10.56, 9.55], [12.04, 11.4, 10.83]]}}, "density": {"method": "The volume that VASP's r²SCAN+rVV10 gave after the learned potential's quench.", "known_error": "It was about 4% under the measured density in 32 chalcogenide glasses and films.", "g_per_cm3": 5.01}, "thermal_conductivity": {"method": "Calculated by the harmonic theory of Allen and Feldman, in r²SCAN+rVV10 without spin, by our plane-wave PAW DFT code. That relaxed the cell's atoms again at its volume, to 0.003 eV/Å, and found its force constants by perturbation theory, at 300 eV and Γ. They were interpolated to 4×4×4 wavevectors, with the long-ranged forces of the Born charges. A mode's diffusivity sums its couplings to the others by the heat flux, and we gave that sum's delta function a Gaussian's standard deviation of 0.3 meV, which is four spacings of the lower half of the modes. The modes have Bose–Einstein statistics, and the structure is frozen at every temperature. Anharmonicity, the long free paths of sound waves, any electrons' heat and a film's interfaces are left out.", "known_error": "It usually reads low, and it failed its check on changes. For about 35 chalcogenide glasses and films at room temperature, it gave a median of about 0.75 of the measured value, and 0.6 to 1.15 for eight in ten. Most bulk selenides read about 0.7, as did Ge₂Sb₂Te₅, the best-measured film, while one laboratory's films and two Te-rich glasses mostly read high. It followed the changes among bulk Ge–Ga–Se glasses, but among like tellurides it did worse than assuming none. Other temperatures are unchecked, and many such glasses soften or crystallise below 600 K.", "at_300_k_w_per_m_k": 0.127, "along_x_y_and_z_at_300_k_w_per_m_k": [0.111, 0.128, 0.14], "by_temperature_w_per_m_k": {"100 K": 0.119, "150 K": 0.123, "200 K": 0.125, "250 K": 0.126, "300 K": 0.127, "400 K": 0.127, "500 K": 0.127, "600 K": 0.128}}, "dielectric_response": {"method": "Perturbation theory in r²SCAN+rVV10 by our DFT code, on one shifted k-point, with the ions' part from the harmonic modes at Γ. One soft mode can dominate that part in a cell.", "known_error": "These weren't checked against measurements, and defect levels in a quenched cell's gap can inflate them. In 99 chalcogenide cells the electronic constant was a median 6% above that of a method in VASP, and the static one 9%. In this cell, the program warned that the k-points may be too few for this response.", "electronic_dielectric_constant": 13.5, "static_dielectric_constant": 21.6, "mean_born_charges_e": {"Ge": 2.49, "Se": -1.78, "Te": -0.05}}, "run_times": ["r²SCAN+rVV10 relaxation, perturbation theory with a field and Allen–Feldman sums in our DFT code (100 atoms): 2,772 s on 16 vCPUs (AMD EPYC)."]}